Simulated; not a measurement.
{"formula": "Ra2CoMoO6", "space_group": "Fm-3m", "property": "effective masses", "method": {"name": "r²SCAN+U without spin–orbit coupling or phonons, as the bare bands' conductivity masses, averaged over each edge's carriers at 300 K", "program": "The DFT code and BoltzTraP2 26.3.1"}, "notes": ["The distance to the next band is the least at one k-point, among the states within 0.1 eV of the edge.", "The masses are averaged over magnetic domains.", "The moments are held in their order, which a real crystal may have lost at 300 K. Another order, even of nearly the same energy, can halve or double a heavy mass.", "These masses can depend strongly on the U, and with the same U two codes differed by a quarter in one of our tests. Real carriers in such a crystal may hop as small polarons, which are left out.", "The remaining notes are on the crystal's structure and ground state.", "Nearly all the compounds of Ra from which the hull is built are copies of like elements' compounds, so a missing competing phase is likelier than usual.", "In our tests on oxides, the gap in r²SCAN with a U missed measured ones by 0.5 eV on average, and was about as often too wide as too narrow.", "r²SCAN+U can choose the wrong magnetic order, or give one to a crystal that really has none."], "caution": "Some of these results are doubtful; see the notes after them.", "values": {"electron_mass_mₑ": 2.4, "electron_density_of_states_mass_mₑ": 4.6, "effective_density_of_conduction_states_at_300_K_per_cm3": 2.5e+20, "distance_to_the_next_conduction_band_of_its_spin_eV": 0.22, "hole_mass_mₑ": 4.9, "hole_density_of_states_mass_mₑ": 8.7, "effective_density_of_valence_states_at_300_K_per_cm3": 6.5e+20, "distance_to_the_next_valence_band_of_its_spin_eV": 0.01}, "structure": {"cell": {"a": 8.226}, "sites": [["Ra", "8c", 0.25, 0.25, 0.25], ["Co", "4a", 0, 0, 0], ["Mo", "4b", 0.5, 0.5, 0.5], ["O", "24e", 0.2646, 0, 0]], "relaxed_in": "r²SCAN+U (U = 2.3 eV on Co and 2.7 eV on Mo)", "starting_structure": "a guess, made by putting other elements into another crystal's structure, with its cell estimated from like compounds, by learned potentials and a fit to DFT's volumes"}, "ground_state": {"method": "r²SCAN+U", "program": "dft", "energy_above_hull_meV_per_atom": 0, "magnetic_order": "antiferromagnetic"}, "notes_on_the_results": {"notes": ["The magnetic cell is twice as large as the crystal's primitive cell. That folds the bands, so the next band can be the same one, brought from another wavevector."], "on_the_method": {"known_error": "We have no test on magnets or on bands as narrow as its holes', whose masses depend strongly on the functional and the U, and whose real carriers often hop as small polarons."}}, "run_times": {"this_property": ["r²SCAN+U single point with band energies, 5 runs (20 atoms, 200 k-points, spin-polarised): from 25 s (bands at 57 k-points) to 92 s (bands at 320 k-points) on 16 vCPUs, summing to 5.8 min.", "BoltzTraP2, band interpolation and Boltzmann transport (20 atoms, 20 bands, 587 irreducible k-points): 12 s on 4 vCPUs (Intel Xeon).", "Together these used 94 vCPU-minutes."]}}